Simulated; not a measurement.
{"material": "amorphous Sm₀.₉Nb₀.₁O₁.₆ on GaN", "family": "amorphous insulators on GaN and silicon carbide", "design": {"channel": "GaN", "host": "Sm", "guest": "Nb", "share": 0.1, "nitrogen": 0}, "what": "one periodic stack of amorphous Sm₀.₉Nb₀.₁O₁.₆ and GaN(0001), with two interfaces", "formula": "Ga120Nb4Sm36H18N120O73", "method": "Quenched from the melt with the learned potential PET-MAD, and partly relaxed in r²SCAN (our DFT code) with the channel's inner planes held. The barriers use this stack's line-up, HSE06 edges for the channel, and dielectric-dependent PBE0 edges for the vibrating glass. The channel is two mirrored halves, whose backs are capped with hydrogen and face each other across a gap.", "check_against_measurements": {"summary": "Barriers for holes were compared with 18 photoemission values from three groups, mostly of simple oxides on GaN. A change of insulator within one group's values was 0.63 eV off, against 1.03 eV for predicting no change, but among the metal oxides alone it was hardly better than predicting no change. Barriers for electrons failed the same check (1.6 eV off, no better than no change), and oxynitrides, the interface's own dipole and the other properties are unchecked.", "properties": {"barrier for holes": {"bar": "missed, with an error in a change of 0.63 eV, where 0.5 was allowed and predicting no change gives 1.03", "least_change_taken_as_resolved": "0.65 eV"}}, "failed": {"barrier for electrons": "an error in a change of 1.63 eV, against a bar of 0.50 and 1.60 for predicting no change"}}, "known_limit": "Against 12 measured cases on GaN and SiC, ten of this method's conduction edges were within about 0.8 eV, as often high as low. MgO's was about 3 eV too low, and that of an oxide of Al and Ti 1.5 eV too high. So a change in the barrier for electrons between insulators was no better than predicting none. Where our DFT code holds a lanthanide's 4f shell in the core, it uses pslibrary's PAW files with an added f projector. That projector was set by agreement with VASP, so a repeat in VASP isn't wholly independent.", "caveats": ["The learned potential treated Sm as Y. DFT has Sm with its 4f shell in the core, so the edges leave out any 4f levels.", "By our own rule, a cell is partly crystallised if its cations' strongest Bragg peak is over half a perfect crystal's. Glassy ones have 0.15 to 0.4 of it, and some lie between.", "The hybrid's gaps of these glasses can miss those of real films by about 2 eV either way. Silica's is 9.9 eV against a measured 8.9 (Afanas'ev and Stesmans, 2000), and MgO's barriers on GaN are 2.3 eV for holes and 0.1 for electrons, against a measured 1.2 and 2.8 (Supardan and colleagues, 2019)."], "quench_ps": 13.8, "partly_crystallised": false, "strongest_bragg_peak_of_the_cations": 0.359, "barriers_ev": {"electrons": 1.642, "holes": 0.6}, "r2scan_gap_at_one_k_point_ev": 2.36, "largest_force_left_ev_angstrom": 0.205, "structure_from_learned_potential": {"lattice_angstrom": [[9.567, 5.524, 0.0], [-9.567, 5.524, 0.0], [0.0, 0.0, 47.737]], "sites_fractional": [["Ga", 0.0024, 0.4983, 0.585], ["Ga", 0.162, 0.8335, 0.5908], ["Ga", 0.997, 0.9961, 0.5884], ["Ga", 0.1645, 0.3285, 0.5891], ["Ga", 0.335, 0.665, 0.5882], ["Ga", 0.3346, 0.1672, 0.5901], ["Ga", 0.4975, 0.4993, 0.5882], ["Ga", 0.669, 0.8362, 0.5836], ["Ga", 0.4984, 0.9969, 0.5866], ["Ga", 0.6655, 0.3304, 0.5849], ["Ga", 0.8317, 0.6642, 0.5856], ["Ga", 0.8298, 0.1635, 0.589], ["N", 0.1688, 0.6693, 0.5754], ["N", 0.3296, 0.9992, 0.5756], ["N", 0.1673, 0.1635, 0.5755], ["N", 0.3297, 0.4964, 0.5746], ["N", 0.4975, 0.8303, 0.5731], ["N", 0.4983, 0.3335, 0.5749], ["N", 0.6652, 0.6641, 0.5736], ["N", 0.8358, 0.0029, 0.5734], ["N", 0.6653, 0.1635, 0.5735], ["N", 0.8347, 0.4984, 0.5731], ["N", 0.9986, 0.8308, 0.5743], ["N", 0.9981, 0.3292, 0.5744], ["Ga", 0.1678, 0.6683, 0.5338], ["Ga", 0.3322, 0.0001, 0.5342], ["Ga", 0.1671, 0.1664, 0.5342], ["Ga", 0.3324, 0.4994, 0.5337], ["Ga", 0.4989, 0.8328, 0.5327], ["Ga", 0.4987, 0.333, 0.5336], ["Ga", 0.6662, 0.6656, 0.5328], ["Ga", 0.8348, 0.0015, 0.533], ["Ga", 0.667, 0.1657, 0.533], ["Ga", 0.8337, 0.4999, 0.5325], ["Ga", 0.0008, 0.8337, 0.5336], ["Ga", 0.9998, 0.3319, 0.5335], ["N", 0.0, 0.5, 0.5199], ["N", 0.1667, 0.8333, 0.5199], ["N", 0.0, 0.0, 0.5199], ["N", 0.1667, 0.3333, 0.5199], ["N", 0.3333, 0.6667, 0.5199], ["N", 0.3333, 0.1667, 0.5199], ["N", 0.5, 0.5, 0.5199], ["N", 0.6667, 0.8333, 0.5199], ["N", 0.5, 0.0, 0.5199], ["N", 0.6667, 0.3333, 0.5199], ["N", 0.8333, 0.6667, 0.5199], ["N", 0.8333, 0.1667, 0.5199], ["Ga", 0.0, 0.5, 0.4789], ["Ga", 0.1667, 0.8333, 0.4789], ["Ga", 0.0, 0.0, 0.4789], ["Ga", 0.1667, 0.3333, 0.4789], ["Ga", 0.3333, 0.6667, 0.4789], ["Ga", 0.3333, 0.1667, 0.4789], ["Ga", 0.5, 0.5, 0.4789], ["Ga", 0.6667, 0.8333, 0.4789], ["Ga", 0.5, 0.0, 0.4789], ["Ga", 0.6667, 0.3333, 0.4789], ["Ga", 0.8333, 0.6667, 0.4789], ["Ga", 0.8333, 0.1667, 0.4789], ["N", 0.1667, 0.6667, 0.4655], ["N", 0.3333, 1.0, 0.4655], ["N", 0.1667, 0.1667, 0.4655], ["N", 0.3333, 0.5, 0.4655], ["N", 0.5, 0.8333, 0.4655], ["N", 0.5, 0.3333, 0.4655], ["N", 0.6667, 0.6667, 0.4655], ["N", 0.8333, 1.0, 0.4655], ["N", 0.6667, 0.1667, 0.4655], ["N", 0.8333, 0.5, 0.4655], ["N", 0.0, 0.8333, 0.4655], ["N", 1.0, 0.3333, 0.4655], ["Ga", 0.1667, 0.6667, 0.4245], ["Ga", 0.3333, 1.0, 0.4245], ["Ga", 0.1667, 0.1667, 0.4245], ["Ga", 0.3333, 0.5, 0.4245], ["Ga", 0.5, 0.8333, 0.4245], ["Ga", 0.5, 0.3333, 0.4245], ["Ga", 0.6667, 0.6667, 0.4245], ["Ga", 0.8333, 1.0, 0.4245], ["Ga", 0.6667, 0.1667, 0.4245], ["Ga", 0.8333, 0.5, 0.4245], ["Ga", 0.0, 0.8333, 0.4245], ["Ga", 1.0, 0.3333, 0.4245], ["N", 0.0, 0.5, 0.4111], ["N", 0.1667, 0.8333, 0.4111], ["N", 0.0, 0.0, 0.4111], ["N", 0.1667, 0.3333, 0.4111], ["N", 0.3333, 0.6667, 0.4111], ["N", 0.3333, 0.1667, 0.4111], ["N", 0.5, 0.5, 0.4111], ["N", 0.6667, 0.8333, 0.4111], ["N", 0.5, 0.0, 0.4111], ["N", 0.6667, 0.3333, 0.4111], ["N", 0.8333, 0.6667, 0.4111], ["N", 0.8333, 0.1667, 0.4111], ["Ga", 0.0, 0.5, 0.3701], ["Ga", 0.1667, 0.8333, 0.3701], ["Ga", 0.0, 0.0, 0.3701], ["Ga", 0.1667, 0.3333, 0.3701], ["Ga", 0.3333, 0.6667, 0.3701], ["Ga", 0.3333, 0.1667, 0.3701], ["Ga", 0.5, 0.5, 0.3701], ["Ga", 0.6667, 0.8333, 0.3701], ["Ga", 0.5, 0.0, 0.3701], ["Ga", 0.6667, 0.3333, 0.3701], ["Ga", 0.8333, 0.6667, 0.3701], ["Ga", 0.8333, 0.1667, 0.3701], ["N", 0.1667, 0.6667, 0.3567], ["N", 0.3333, 1.0, 0.3567], ["N", 0.1667, 0.1667, 0.3567], ["N", 0.3333, 0.5, 0.3567], ["N", 0.5, 0.8333, 0.3567], ["N", 0.5, 0.3333, 0.3567], ["N", 0.6667, 0.6667, 0.3567], ["N", 0.8333, 1.0, 0.3567], ["N", 0.6667, 0.1667, 0.3567], ["N", 0.8333, 0.5, 0.3567], ["N", 0.0, 0.8333, 0.3567], ["N", 1.0, 0.3333, 0.3567], ["H", 0.3333, 1.0, 0.3354], ["H", 0.1667, 0.1667, 0.3354], ["H", 0.3333, 0.5, 0.3354], ["H", 0.5, 0.8333, 0.3354], ["H", 0.6667, 0.6667, 0.3354], ["H", 0.6667, 0.1667, 0.3354], ["H", 0.8333, 0.5, 0.3354], ["H", 0.0, 0.8333, 0.3354], ["H", 1.0, 0.3333, 0.3354], ["Ga", 0.001, 0.5071, 0.0013], ["Ga", 0.1658, 0.8337, 0.9999], ["Ga", 0.0023, 0.0063, 0.9997], ["Ga", 0.17, 0.3373, 0.998], ["Ga", 0.3318, 0.6718, 0.9989], ["Ga", 0.3365, 0.1628, 0.9971], ["Ga", 0.4973, 0.4982, 0.9968], ["Ga", 0.6654, 0.8328, 0.0069], ["Ga", 0.506, 0.003, 0.9994], ["Ga", 0.6684, 0.3381, 0.9995], ["Ga", 0.8393, 0.6758, 0.9964], ["Ga", 0.8338, 0.1718, 0.0084], ["N", 0.1675, 0.6709, 0.0148], ["N", 0.3372, 0.9992, 0.013], ["N", 0.1709, 0.1707, 0.0124], ["N", 0.3338, 0.5046, 0.0124], ["N", 0.5012, 0.8355, 0.0141], ["N", 0.4994, 0.3326, 0.0126], ["N", 0.668, 0.6665, 0.0119], ["N", 0.8325, 0.0025, 0.0144], ["N", 0.6671, 0.1704, 0.0147], ["N", 0.8327, 0.5077, 0.0133], ["N", 0.9999, 0.8389, 0.0132], ["N", 0.0029, 0.3368, 0.0136], ["Ga", 0.1674, 0.6681, 0.0547], ["Ga", 0.3332, 0.0002, 0.0537], ["Ga", 0.1686, 0.1679, 0.0534], ["Ga", 0.3339, 0.5009, 0.0533], ["Ga", 0.4978, 0.8333, 0.0551], ["Ga", 0.4991, 0.3327, 0.0533], ["Ga", 0.6669, 0.6634, 0.0541], ["Ga", 0.8348, 0.9998, 0.0562], ["Ga", 0.6642, 0.1672, 0.0555], ["Ga", 0.833, 0.5014, 0.0538], ["Ga", 0.9998, 0.833, 0.0538], ["Ga", 0.0036, 0.3365, 0.0552], ["N", 0.0, 0.5, 0.0678], ["N", 0.1667, 0.8333, 0.0678], ["N", 0.0, 0.0, 0.0678], ["N", 0.1667, 0.3333, 0.0678], ["N", 0.3333, 0.6667, 0.0678], ["N", 0.3333, 0.1667, 0.0678], ["N", 0.5, 0.5, 0.0678], ["N", 0.6667, 0.8333, 0.0678], ["N", 0.5, 0.0, 0.0678], ["N", 0.6667, 0.3333, 0.0678], ["N", 0.8333, 0.6667, 0.0678], ["N", 0.8333, 0.1667, 0.0678], ["Ga", 0.0, 0.5, 0.1088], ["Ga", 0.1667, 0.8333, 0.1088], ["Ga", 0.0, 0.0, 0.1088], ["Ga", 0.1667, 0.3333, 0.1088], ["Ga", 0.3333, 0.6667, 0.1088], ["Ga", 0.3333, 0.1667, 0.1088], ["Ga", 0.5, 0.5, 0.1088], ["Ga", 0.6667, 0.8333, 0.1088], ["Ga", 0.5, 0.0, 0.1088], ["Ga", 0.6667, 0.3333, 0.1088], ["Ga", 0.8333, 0.6667, 0.1088], ["Ga", 0.8333, 0.1667, 0.1088], ["N", 0.1667, 0.6667, 0.1222], ["N", 0.3333, 1.0, 0.1222], ["N", 0.1667, 0.1667, 0.1222], ["N", 0.3333, 0.5, 0.1222], ["N", 0.5, 0.8333, 0.1222], ["N", 0.5, 0.3333, 0.1222], ["N", 0.6667, 0.6667, 0.1222], ["N", 0.8333, 1.0, 0.1222], ["N", 0.6667, 0.1667, 0.1222], ["N", 0.8333, 0.5, 0.1222], ["N", 0.0, 0.8333, 0.1222], ["N", 1.0, 0.3333, 0.1222], ["Ga", 0.1667, 0.6667, 0.1632], ["Ga", 0.3333, 1.0, 0.1632], ["Ga", 0.1667, 0.1667, 0.1632], ["Ga", 0.3333, 0.5, 0.1632], ["Ga", 0.5, 0.8333, 0.1632], ["Ga", 0.5, 0.3333, 0.1632], ["Ga", 0.6667, 0.6667, 0.1632], ["Ga", 0.8333, 1.0, 0.1632], ["Ga", 0.6667, 0.1667, 0.1632], ["Ga", 0.8333, 0.5, 0.1632], ["Ga", 0.0, 0.8333, 0.1632], ["Ga", 1.0, 0.3333, 0.1632], ["N", 0.0, 0.5, 0.1766], ["N", 0.1667, 0.8333, 0.1766], ["N", 0.0, 0.0, 0.1766], ["N", 0.1667, 0.3333, 0.1766], ["N", 0.3333, 0.6667, 0.1766], ["N", 0.3333, 0.1667, 0.1766], ["N", 0.5, 0.5, 0.1766], ["N", 0.6667, 0.8333, 0.1766], ["N", 0.5, 0.0, 0.1766], ["N", 0.6667, 0.3333, 0.1766], ["N", 0.8333, 0.6667, 0.1766], ["N", 0.8333, 0.1667, 0.1766], ["Ga", 0.0, 0.5, 0.2176], ["Ga", 0.1667, 0.8333, 0.2176], ["Ga", 0.0, 0.0, 0.2176], ["Ga", 0.1667, 0.3333, 0.2176], ["Ga", 0.3333, 0.6667, 0.2176], ["Ga", 0.3333, 0.1667, 0.2176], ["Ga", 0.5, 0.5, 0.2176], ["Ga", 0.6667, 0.8333, 0.2176], ["Ga", 0.5, 0.0, 0.2176], ["Ga", 0.6667, 0.3333, 0.2176], ["Ga", 0.8333, 0.6667, 0.2176], ["Ga", 0.8333, 0.1667, 0.2176], ["N", 0.1667, 0.6667, 0.231], ["N", 0.3333, 1.0, 0.231], ["N", 0.1667, 0.1667, 0.231], ["N", 0.3333, 0.5, 0.231], ["N", 0.5, 0.8333, 0.231], ["N", 0.5, 0.3333, 0.231], ["N", 0.6667, 0.6667, 0.231], ["N", 0.8333, 1.0, 0.231], ["N", 0.6667, 0.1667, 0.231], ["N", 0.8333, 0.5, 0.231], ["N", 0.0, 0.8333, 0.231], ["N", 1.0, 0.3333, 0.231], ["H", 0.3333, 1.0, 0.2524], ["H", 0.1667, 0.1667, 0.2524], ["H", 0.3333, 0.5, 0.2524], ["H", 0.5, 0.8333, 0.2524], ["H", 0.6667, 0.6667, 0.2524], ["H", 0.6667, 0.1667, 0.2524], ["H", 0.8333, 0.5, 0.2524], ["H", 0.0, 0.8333, 0.2524], ["H", 1.0, 0.3333, 0.2524], ["O", 0.011, 0.523, 0.964], ["Sm", 0.4606, 0.7726, 0.8313], ["Sm", 0.1206, 0.7052, 0.7137], ["O", 0.4844, 0.4788, 0.9597], ["Sm", 0.4639, 0.0613, 0.7243], ["O", 0.4208, 0.0652, 0.6747], ["Sm", 0.0336, 0.8961, 0.9356], ["O", 0.4969, 0.9907, 0.6246], ["O", 0.7403, 0.3542, 0.6728], ["O", 0.3166, 0.1357, 0.7199], ["O", 0.3389, 0.7615, 0.9083], ["O", 0.4939, 0.5261, 0.6265], ["O", 0.0049, 0.2928, 0.8618], ["Nb", 0.841, 0.4893, 0.6427], ["Sm", 0.3477, 0.9239, 0.9372], ["O", 0.4529, 0.3734, 0.6852], ["O", 0.36, 0.1942, 0.6295], ["O", 0.2594, 0.4411, 0.9079], ["Sm", 0.1933, 0.0914, 0.8713], ["O", 0.6788, 0.3645, 0.7258], ["O", 0.0152, 0.0361, 0.8453], ["Sm", 0.6803, 0.862, 0.704], ["O", 0.1442, 0.2951, 0.7969], ["Sm", 0.6847, 0.178, 0.9314], ["O", 0.0228, 0.4974, 0.7299], ["O", 0.9928, 0.3178, 0.6779], ["O", 0.6889, 0.6999, 0.6698], ["O", 0.5046, 0.0609, 0.9044], ["O", 0.2007, 0.6647, 0.6778], ["Sm", 0.9797, 0.1706, 0.9313], ["O", 0.6724, 0.6569, 0.7271], ["O", 0.0728, 0.8591, 0.6983], ["Sm", 0.6941, 0.3682, 0.7691], ["O", 0.1727, 0.5812, 0.7904], ["O", 0.9246, 0.9337, 0.759], ["O", 0.6219, 0.8647, 0.7481], ["O", 0.896, 0.609, 0.6754], ["Sm", 0.1735, 0.5489, 0.9351], ["O", 0.402, 0.3195, 0.8893], ["Nb", 0.3817, 0.4817, 0.878], ["O", 0.2773, 0.8227, 0.8332], ["O", 0.8168, 0.1529, 0.6275], ["Nb", 0.3491, 0.191, 0.6683], ["O", 0.5294, 0.667, 0.7979], ["O", 0.8408, 0.2622, 0.759], ["O", 0.1423, 0.9211, 0.7956], ["O", 0.5034, 0.7905, 0.6735], ["O", 0.5471, 0.6388, 0.8863], ["O", 0.667, 0.0813, 0.6999], ["Sm", 0.4016, 0.7289, 0.7628], ["O", 0.6855, 0.3356, 0.6234], ["Sm", 0.8281, 0.0843, 0.8513], ["Sm", 0.6944, 0.0492, 0.7752], ["Sm", 0.8462, 0.5119, 0.9375], ["O", 0.7611, 0.0239, 0.916], ["Sm", 0.0913, 0.3874, 0.7589], ["O", 0.5415, 0.0137, 0.9619], ["O", 0.1203, 0.1182, 0.9126], ["O", 0.1473, 0.3187, 0.6273], ["O", 0.4824, 0.898, 0.795], ["O", 0.856, 0.6968, 0.9575], ["O", 0.0282, 0.5934, 0.9058], ["O", 0.6671, 0.8393, 0.6223], ["Sm", 0.0325, 0.0548, 0.7995], ["O", 0.7098, 0.3668, 0.9022], ["O", 0.3011, 0.6018, 0.8592], ["O", 0.5421, 0.1331, 0.7689], ["Sm", 0.1559, 0.4834, 0.6538], ["Sm", 0.9793, 0.1412, 0.653], ["Sm", 0.3295, 0.8423, 0.6518], ["Sm", 0.3889, 0.4408, 0.7961], ["Sm", 0.3331, 0.3096, 0.9361], ["O", 0.8929, 0.976, 0.688], ["O", 0.6987, 0.3318, 0.9625], ["Sm", 0.5666, 0.8417, 0.9021], ["O", 0.9694, 0.014, 0.9625], ["O", 0.9988, 0.4961, 0.6258], ["Sm", 0.362, 0.0103, 0.8058], ["O", 0.1394, 0.2448, 0.7346], ["O", 0.6148, 0.9049, 0.8601], ["Sm", 0.7393, 0.7322, 0.7684], ["O", 0.3316, 0.4038, 0.8408], ["O", 0.8371, 0.6004, 0.7837], ["O", 0.8242, 0.0394, 0.8072], ["O", 0.3467, 0.6673, 0.6276], ["Sm", 0.3646, 0.3468, 0.731], ["O", 0.1505, 0.8329, 0.6297], ["O", 0.9774, 0.9771, 0.6262], ["Sm", 0.844, 0.3086, 0.7108], ["Sm", 0.547, 0.2174, 0.8729], ["Sm", 0.058, 0.6889, 0.8049], ["Sm", 0.1371, 0.4391, 0.8317], ["Sm", 0.9658, 0.829, 0.6579], ["O", 0.4899, 0.367, 0.77], ["Sm", 0.1887, 0.737, 0.8753], ["O", 0.726, 0.2244, 0.8525], ["O", 0.3261, 0.8384, 0.7348], ["O", 0.3317, 0.1385, 0.9589], ["Sm", 0.8985, 0.4005, 0.8779], ["O", 0.3296, 0.7093, 0.9623], ["O", 0.1583, 0.3369, 0.9594], ["Nb", 0.5532, 0.6978, 0.6451], ["O", 0.3315, 0.5063, 0.7543], ["O", 0.3735, 0.1317, 0.8421], ["O", 0.1564, 0.8474, 0.9617], ["O", 0.0219, 0.5636, 0.8436], ["Sm", 0.6474, 0.1419, 0.653], ["O", 0.1718, 0.9093, 0.8974], ["O", 0.9154, 0.3218, 0.9222], ["Sm", 0.0646, 0.0283, 0.7202], ["O", 0.8293, 0.6382, 0.6248], ["O", 0.165, 0.1294, 0.6737], ["Sm", 0.6834, 0.5204, 0.6968]]}, "structure_after_r2scan": {"lattice_angstrom": [[9.567, 5.524, 0.0], [-9.567, 5.524, 0.0], [0.0, 0.0, 47.737]], "sites_fractional": [["Ga", 0.007, 0.4999, 0.5858], ["Ga", 0.1634, 0.8332, 0.5889], ["Ga", 0.9962, 0.9934, 0.5871], ["Ga", 0.1661, 0.3278, 0.589], ["Ga", 0.3363, 0.6637, 0.5875], ["Ga", 0.3361, 0.1655, 0.5902], ["Ga", 0.4997, 0.4973, 0.5876], ["Ga", 0.6705, 0.8354, 0.5843], ["Ga", 0.4982, 0.995, 0.5848], ["Ga", 0.6722, 0.3309, 0.585], ["Ga", 0.8349, 0.6578, 0.5876], ["Ga", 0.8298, 0.1615, 0.5865], ["N", 0.1722, 0.6701, 0.5745], ["N", 0.3302, 0.9992, 0.5745], ["N", 0.1684, 0.1622, 0.5754], ["N", 0.3322, 0.4949, 0.5744], ["N", 0.4997, 0.8282, 0.5727], ["N", 0.5024, 0.332, 0.5752], ["N", 0.6695, 0.6634, 0.5747], ["N", 0.8352, 0.9995, 0.5723], ["N", 0.6649, 0.1622, 0.5725], ["N", 0.839, 0.4976, 0.5726], ["N", 0.9971, 0.8271, 0.5741], ["N", 0.0006, 0.3296, 0.5742], ["Ga", 0.1679, 0.6681, 0.5336], ["Ga", 0.332, 0.0003, 0.5338], ["Ga", 0.1674, 0.1663, 0.5343], ["Ga", 0.3326, 0.4991, 0.5336], ["Ga", 0.4994, 0.8323, 0.5326], ["Ga", 0.4995, 0.3326, 0.5338], ["Ga", 0.6674, 0.6659, 0.5335], ["Ga", 0.8341, 0.0005, 0.5325], ["Ga", 0.6668, 0.166, 0.5325], ["Ga", 0.8345, 0.5004, 0.5326], ["Ga", 0.9996, 0.8324, 0.5335], ["Ga", 0.0003, 0.3326, 0.5335], ["N", 0.0, 0.5, 0.5199], ["N", 0.1667, 0.8333, 0.5199], ["N", 0.0, 0.0, 0.5199], ["N", 0.1667, 0.3333, 0.5199], ["N", 0.3333, 0.6667, 0.5199], ["N", 0.3333, 0.1667, 0.5199], ["N", 0.5, 0.5, 0.5199], ["N", 0.6667, 0.8333, 0.5199], ["N", 0.5, 0.0, 0.5199], ["N", 0.6667, 0.3333, 0.5199], ["N", 0.8333, 0.6667, 0.5199], ["N", 0.8333, 0.1667, 0.5199], ["Ga", 0.0, 0.5, 0.4789], ["Ga", 0.1667, 0.8333, 0.4789], ["Ga", 0.0, 0.0, 0.4789], ["Ga", 0.1667, 0.3333, 0.4789], ["Ga", 0.3333, 0.6667, 0.4789], ["Ga", 0.3333, 0.1667, 0.4789], ["Ga", 0.5, 0.5, 0.4789], ["Ga", 0.6667, 0.8333, 0.4789], ["Ga", 0.5, 0.0, 0.4789], ["Ga", 0.6667, 0.3333, 0.4789], ["Ga", 0.8333, 0.6667, 0.4789], ["Ga", 0.8333, 0.1667, 0.4789], ["N", 0.1667, 0.6667, 0.4655], ["N", 0.3333, 1.0, 0.4655], ["N", 0.1667, 0.1667, 0.4655], ["N", 0.3333, 0.5, 0.4655], ["N", 0.5, 0.8333, 0.4655], ["N", 0.5, 0.3333, 0.4655], ["N", 0.6667, 0.6667, 0.4655], ["N", 0.8333, 1.0, 0.4655], ["N", 0.6667, 0.1667, 0.4655], ["N", 0.8333, 0.5, 0.4655], ["N", 0.0, 0.8333, 0.4655], ["N", 1.0, 0.3333, 0.4655], ["Ga", 0.1667, 0.6667, 0.4245], ["Ga", 0.3333, 1.0, 0.4245], ["Ga", 0.1667, 0.1667, 0.4245], ["Ga", 0.3333, 0.5, 0.4245], ["Ga", 0.5, 0.8333, 0.4245], ["Ga", 0.5, 0.3333, 0.4245], ["Ga", 0.6667, 0.6667, 0.4245], ["Ga", 0.8333, 1.0, 0.4245], ["Ga", 0.6667, 0.1667, 0.4245], ["Ga", 0.8333, 0.5, 0.4245], ["Ga", 0.0, 0.8333, 0.4245], ["Ga", 1.0, 0.3333, 0.4245], ["N", 0.0, 0.5, 0.4111], ["N", 0.1667, 0.8333, 0.4111], ["N", 0.0, 0.0, 0.4111], ["N", 0.1667, 0.3333, 0.4111], ["N", 0.3333, 0.6667, 0.4111], ["N", 0.3333, 0.1667, 0.4111], ["N", 0.5, 0.5, 0.4111], ["N", 0.6667, 0.8333, 0.4111], ["N", 0.5, 0.0, 0.4111], ["N", 0.6667, 0.3333, 0.4111], ["N", 0.8333, 0.6667, 0.4111], ["N", 0.8333, 0.1667, 0.4111], ["Ga", 0.0, 0.5, 0.3701], ["Ga", 0.1667, 0.8333, 0.3701], ["Ga", 0.0, 0.0, 0.3701], ["Ga", 0.1667, 0.3333, 0.3701], ["Ga", 0.3333, 0.6667, 0.3701], ["Ga", 0.3333, 0.1667, 0.3701], ["Ga", 0.5, 0.5, 0.3701], ["Ga", 0.6667, 0.8333, 0.3701], ["Ga", 0.5, 0.0, 0.3701], ["Ga", 0.6667, 0.3333, 0.3701], ["Ga", 0.8333, 0.6667, 0.3701], ["Ga", 0.8333, 0.1667, 0.3701], ["N", 0.1667, 0.6667, 0.3567], ["N", 0.3333, 1.0, 0.3567], ["N", 0.1667, 0.1667, 0.3567], ["N", 0.3333, 0.5, 0.3567], ["N", 0.5, 0.8333, 0.3567], ["N", 0.5, 0.3333, 0.3567], ["N", 0.6667, 0.6667, 0.3567], ["N", 0.8333, 1.0, 0.3567], ["N", 0.6667, 0.1667, 0.3567], ["N", 0.8333, 0.5, 0.3567], ["N", 0.0, 0.8333, 0.3567], ["N", 1.0, 0.3333, 0.3567], ["H", 0.3333, 1.0, 0.3354], ["H", 0.1667, 0.1667, 0.3354], ["H", 0.3333, 0.5, 0.3354], ["H", 0.5, 0.8333, 0.3354], ["H", 0.6667, 0.6667, 0.3354], ["H", 0.6667, 0.1667, 0.3354], ["H", 0.8333, 0.5, 0.3354], ["H", 0.0, 0.8333, 0.3354], ["H", 1.0, 0.3333, 0.3354], ["Ga", 0.9974, 0.5072, 0.0019], ["Ga", 0.1617, 0.832, 0.0004], ["Ga", 0.0018, 0.0065, 0.9984], ["Ga", 0.1704, 0.3372, 0.9984], ["Ga", 0.331, 0.6718, 0.9999], ["Ga", 0.3372, 0.1613, 0.9982], ["Ga", 0.4996, 0.5006, 0.9978], ["Ga", 0.6649, 0.8334, 0.0068], ["Ga", 0.5073, 0.0011, 0.0007], ["Ga", 0.666, 0.3374, 0.0012], ["Ga", 0.8366, 0.678, 0.9977], ["Ga", 0.8331, 0.1711, 0.0083], ["N", 0.1657, 0.6702, 0.0151], ["N", 0.3366, 0.9965, 0.0132], ["N", 0.1707, 0.1696, 0.0122], ["N", 0.3344, 0.5048, 0.0127], ["N", 0.5005, 0.8338, 0.015], ["N", 0.4973, 0.3328, 0.0133], ["N", 0.6668, 0.6678, 0.0131], ["N", 0.833, 0.0024, 0.0142], ["N", 0.6668, 0.17, 0.0154], ["N", 0.8301, 0.5083, 0.014], ["N", 0.999, 0.8407, 0.0136], ["N", 0.0023, 0.3374, 0.0134], ["Ga", 0.1671, 0.6681, 0.0549], ["Ga", 0.333, 0.9996, 0.0539], ["Ga", 0.1682, 0.1673, 0.0532], ["Ga", 0.334, 0.5008, 0.0534], ["Ga", 0.498, 0.8329, 0.0555], ["Ga", 0.4986, 0.3328, 0.0537], ["Ga", 0.6667, 0.6639, 0.0544], ["Ga", 0.835, 0.9996, 0.0559], ["Ga", 0.6644, 0.1671, 0.0558], ["Ga", 0.8327, 0.5017, 0.0542], ["Ga", 0.9996, 0.8336, 0.0539], ["Ga", 0.0035, 0.3365, 0.055], ["N", 0.0, 0.5, 0.0678], ["N", 0.1667, 0.8333, 0.0678], ["N", 0.0, 0.0, 0.0678], ["N", 0.1667, 0.3333, 0.0678], ["N", 0.3333, 0.6667, 0.0678], ["N", 0.3333, 0.1667, 0.0678], ["N", 0.5, 0.5, 0.0678], ["N", 0.6667, 0.8333, 0.0678], ["N", 0.5, 0.0, 0.0678], ["N", 0.6667, 0.3333, 0.0678], ["N", 0.8333, 0.6667, 0.0678], ["N", 0.8333, 0.1667, 0.0678], ["Ga", 0.0, 0.5, 0.1088], ["Ga", 0.1667, 0.8333, 0.1088], ["Ga", 0.0, 0.0, 0.1088], ["Ga", 0.1667, 0.3333, 0.1088], ["Ga", 0.3333, 0.6667, 0.1088], ["Ga", 0.3333, 0.1667, 0.1088], ["Ga", 0.5, 0.5, 0.1088], ["Ga", 0.6667, 0.8333, 0.1088], ["Ga", 0.5, 0.0, 0.1088], ["Ga", 0.6667, 0.3333, 0.1088], ["Ga", 0.8333, 0.6667, 0.1088], ["Ga", 0.8333, 0.1667, 0.1088], ["N", 0.1667, 0.6667, 0.1222], ["N", 0.3333, 1.0, 0.1222], ["N", 0.1667, 0.1667, 0.1222], ["N", 0.3333, 0.5, 0.1222], ["N", 0.5, 0.8333, 0.1222], ["N", 0.5, 0.3333, 0.1222], ["N", 0.6667, 0.6667, 0.1222], ["N", 0.8333, 1.0, 0.1222], ["N", 0.6667, 0.1667, 0.1222], ["N", 0.8333, 0.5, 0.1222], ["N", 0.0, 0.8333, 0.1222], ["N", 1.0, 0.3333, 0.1222], ["Ga", 0.1667, 0.6667, 0.1632], ["Ga", 0.3333, 1.0, 0.1632], ["Ga", 0.1667, 0.1667, 0.1632], ["Ga", 0.3333, 0.5, 0.1632], ["Ga", 0.5, 0.8333, 0.1632], ["Ga", 0.5, 0.3333, 0.1632], ["Ga", 0.6667, 0.6667, 0.1632], ["Ga", 0.8333, 1.0, 0.1632], ["Ga", 0.6667, 0.1667, 0.1632], ["Ga", 0.8333, 0.5, 0.1632], ["Ga", 0.0, 0.8333, 0.1632], ["Ga", 1.0, 0.3333, 0.1632], ["N", 0.0, 0.5, 0.1766], ["N", 0.1667, 0.8333, 0.1766], ["N", 0.0, 0.0, 0.1766], ["N", 0.1667, 0.3333, 0.1766], ["N", 0.3333, 0.6667, 0.1766], ["N", 0.3333, 0.1667, 0.1766], ["N", 0.5, 0.5, 0.1766], ["N", 0.6667, 0.8333, 0.1766], ["N", 0.5, 0.0, 0.1766], ["N", 0.6667, 0.3333, 0.1766], ["N", 0.8333, 0.6667, 0.1766], ["N", 0.8333, 0.1667, 0.1766], ["Ga", 0.0, 0.5, 0.2176], ["Ga", 0.1667, 0.8333, 0.2176], ["Ga", 0.0, 0.0, 0.2176], ["Ga", 0.1667, 0.3333, 0.2176], ["Ga", 0.3333, 0.6667, 0.2176], ["Ga", 0.3333, 0.1667, 0.2176], ["Ga", 0.5, 0.5, 0.2176], ["Ga", 0.6667, 0.8333, 0.2176], ["Ga", 0.5, 0.0, 0.2176], ["Ga", 0.6667, 0.3333, 0.2176], ["Ga", 0.8333, 0.6667, 0.2176], ["Ga", 0.8333, 0.1667, 0.2176], ["N", 0.1667, 0.6667, 0.231], ["N", 0.3333, 1.0, 0.231], ["N", 0.1667, 0.1667, 0.231], ["N", 0.3333, 0.5, 0.231], ["N", 0.5, 0.8333, 0.231], ["N", 0.5, 0.3333, 0.231], ["N", 0.6667, 0.6667, 0.231], ["N", 0.8333, 1.0, 0.231], ["N", 0.6667, 0.1667, 0.231], ["N", 0.8333, 0.5, 0.231], ["N", 0.0, 0.8333, 0.231], ["N", 1.0, 0.3333, 0.231], ["H", 0.3333, 1.0, 0.2524], ["H", 0.1667, 0.1667, 0.2524], ["H", 0.3333, 0.5, 0.2524], ["H", 0.5, 0.8333, 0.2524], ["H", 0.6667, 0.6667, 0.2524], ["H", 0.6667, 0.1667, 0.2524], ["H", 0.8333, 0.5, 0.2524], ["H", 0.0, 0.8333, 0.2524], ["H", 1.0, 0.3333, 0.2524], ["O", 0.9995, 0.5357, 0.9653], ["Sm", 0.4623, 0.7605, 0.8326], ["Sm", 0.0941, 0.6973, 0.7153], ["O", 0.5063, 0.4927, 0.9604], ["Sm", 0.4545, 0.0577, 0.7242], ["O", 0.4113, 0.0544, 0.6741], ["Sm", 0.0269, 0.8926, 0.9327], ["O", 0.4893, 0.9847, 0.6225], ["O", 0.7101, 0.34, 0.6727], ["O", 0.3085, 0.1404, 0.7156], ["O", 0.3211, 0.745, 0.909], ["O", 0.4997, 0.5181, 0.6264], ["O", 0.9957, 0.2812, 0.8685], ["Nb", 0.8657, 0.469, 0.646], ["Sm", 0.3457, 0.9204, 0.94], ["O", 0.4346, 0.3699, 0.6811], ["O", 0.3601, 0.1857, 0.6293], ["O", 0.252, 0.4323, 0.9088], ["Sm", 0.1981, 0.1112, 0.8687], ["O", 0.6479, 0.3353, 0.7253], ["O", 0.9948, 0.0154, 0.8481], ["Sm", 0.6671, 0.8538, 0.704], ["O", 0.1162, 0.2612, 0.7968], ["Sm", 0.6915, 0.1754, 0.9334], ["O", 0.9963, 0.4832, 0.7313], ["O", 0.9476, 0.3433, 0.6677], ["O", 0.7035, 0.7089, 0.6688], ["O", 0.5105, 0.0393, 0.9065], ["O", 0.192, 0.6656, 0.6796], ["Sm", 0.9977, 0.187, 0.9276], ["O", 0.6156, 0.598, 0.7285], ["O", 0.034, 0.8472, 0.7008], ["Sm", 0.6881, 0.3515, 0.77], ["O", 0.1494, 0.5588, 0.79], ["O", 0.8827, 0.9366, 0.7576], ["O", 0.5913, 0.8278, 0.7478], ["O", 0.9015, 0.5915, 0.6775], ["Sm", 0.1606, 0.5481, 0.9357], ["O", 0.4138, 0.3291, 0.8891], ["Nb", 0.3666, 0.4721, 0.878], ["O", 0.2631, 0.8125, 0.8308], ["O", 0.8087, 0.1356, 0.6241], ["Nb", 0.3377, 0.1788, 0.6682], ["O", 0.5198, 0.6359, 0.8011], ["O", 0.8282, 0.2425, 0.7593], ["O", 0.1211, 0.9087, 0.7928], ["O", 0.4745, 0.7342, 0.6753], ["O", 0.534, 0.6385, 0.8816], ["O", 0.6461, 0.0575, 0.6997], ["Sm", 0.37, 0.7067, 0.7635], ["O", 0.7193, 0.3341, 0.6221], ["Sm", 0.812, 0.0655, 0.8575], ["Sm", 0.6883, 0.0209, 0.7748], ["Sm", 0.8227, 0.5154, 0.9389], ["O", 0.7778, 0.0279, 0.9106], ["Sm", 0.0749, 0.3669, 0.7579], ["O", 0.5523, 0.0012, 0.9638], ["O", 0.1419, 0.1244, 0.913], ["O", 0.1553, 0.3188, 0.6273], ["O", 0.4708, 0.8777, 0.7948], ["O", 0.8428, 0.7069, 0.9594], ["O", 0.0043, 0.6118, 0.9065], ["O", 0.6552, 0.8374, 0.6231], ["Sm", 0.9999, 0.024, 0.801], ["O", 0.6877, 0.3464, 0.9036], ["O", 0.2849, 0.5812, 0.8573], ["O", 0.5364, 0.114, 0.7693], ["Sm", 0.1837, 0.4881, 0.657], ["Sm", 0.9736, 0.14, 0.6508], ["Sm", 0.3198, 0.8381, 0.6506], ["Sm", 0.3708, 0.4039, 0.7998], ["Sm", 0.3509, 0.313, 0.9367], ["O", 0.8827, 0.0041, 0.6896], ["O", 0.6888, 0.3247, 0.9643], ["Sm", 0.5575, 0.8336, 0.9062], ["O", 0.973, 0.0236, 0.9614], ["O", 0.0326, 0.513, 0.6251], ["Sm", 0.3512, 0.0011, 0.8021], ["O", 0.1411, 0.2754, 0.7227], ["O", 0.5832, 0.9093, 0.8643], ["Sm", 0.7055, 0.705, 0.7691], ["O", 0.2833, 0.3531, 0.8452], ["O", 0.8203, 0.5892, 0.7837], ["O", 0.7801, 0.9839, 0.8123], ["O", 0.349, 0.6623, 0.6267], ["Sm", 0.3835, 0.3656, 0.7298], ["O", 0.1477, 0.836, 0.6276], ["O", 0.9608, 0.9685, 0.6243], ["Sm", 0.8241, 0.2948, 0.7097], ["Sm", 0.5334, 0.1872, 0.8726], ["Sm", 0.0421, 0.676, 0.8041], ["Sm", 0.1105, 0.4138, 0.832], ["Sm", 0.9633, 0.8189, 0.6557], ["O", 0.4726, 0.3335, 0.7717], ["Sm", 0.1815, 0.7411, 0.8747], ["O", 0.7237, 0.2217, 0.8515], ["O", 0.3007, 0.8349, 0.7383], ["O", 0.3471, 0.1377, 0.9603], ["Sm", 0.886, 0.4021, 0.8792], ["O", 0.3279, 0.7119, 0.9635], ["O", 0.1678, 0.3453, 0.9601], ["Nb", 0.5525, 0.6861, 0.6447], ["O", 0.3196, 0.4815, 0.7595], ["O", 0.3739, 0.1392, 0.8377], ["O", 0.1448, 0.8486, 0.9626], ["O", 0.0084, 0.5541, 0.8439], ["Sm", 0.6441, 0.1332, 0.6513], ["O", 0.1927, 0.927, 0.8963], ["O", 0.9227, 0.3413, 0.9242], ["Sm", 0.0529, 0.0379, 0.7198], ["O", 0.8436, 0.6177, 0.6259], ["O", 0.1476, 0.0935, 0.6698], ["Sm", 0.6718, 0.5077, 0.6925]]}, "definitions": "The barrier for holes is the channel's valence edge less the insulator's, and that for electrons is the insulator's conduction edge less the channel's. By our own rule, the glass's valence edge passes over one filled level for every 20 anions, which in oxides usually puts it 0.2 to 0.7 eV under the highest, and with nitrogen can put it further. Its conduction edge passes over up to as many empty levels that are spread over fewer than ten atoms.", "run_times": ["r²SCAN and HSE06 on the channel's crystal in our DFT code (4 atoms): 11 s on 16 vCPUs (Intel Xeon).", "melt, quench and vibrations of the glass with PET-MAD, 6 runs (99 atoms): 1,096 to 3,102 s each on 4 vCPUs (AMD EPYC, Intel Xeon).", "r²SCAN relaxation of the glass in our DFT code, 6 runs (99 atoms): 190 to 900 s each on 16 vCPUs (AMD EPYC, Intel Xeon).", "levels of the glass in our DFT code, once with HSE06 and twice with dielectric-dependent PBE0, 6 runs (99 atoms): 248 to 520 s each on 16 vCPUs (AMD EPYC, Intel Xeon).", "melt and quench of the insulator on the channel with PET-MAD, 10 runs (281 atoms): 1,235 to 3,147 s each on 16 vCPUs (AMD EPYC).", "r²SCAN relaxation of the stack in our DFT code, 10 runs (371 atoms): 451 to 1,126 s each on 16 vCPUs (AMD EPYC, Intel Xeon)."]}